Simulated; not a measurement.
{"series": "H, at the dangling bond that H112 leaves in a stack of SiO₂ on relaxed Si₀.₇₅Ge₀.₂₅(001), and in stacks of the same bonding, by the channel's share of Ge", "what_changes": "the channel's share of Ge", "about": "These values are gathered from the members' own records, and the series may have further members that aren't given here. A pair of members is compared in the methods that have both. The methods disagree on it if two put it in opposite orders, each by more than any stated margin, and it's otherwise too close to tell if one is within that margin. Signs are counted likewise. A percentage is null where the mean size is within the margin. Agreement between methods doesn't show that they're right.", "quantities": [{"quantity": "the binding energy against the free atoms or radicals, in eV, with the Fermi level at mid-gap in the material that each member names", "methods_and_checks": [{"for": ["25%: a dangling bond on Ge, backed by three Si, with Si₀.₇₅Ge₀.₂₅"], "about": "Plane-wave PAW DFT, with waves that fade out about a cutoff of 510 eV and end at 561, the one k-point (¼, ¼, ¼) and 0.01 eV of Gaussian smearing. The meta-GGA r²SCAN and the screened hybrid HSE06 each relaxed all the atoms, at a fixed lattice. The learned potential PET-MAD proposed the forms. Each defect is in its lowest held charge, and a group such as OH is whole unless a note says otherwise. A layer's band edges are calculated apart, in the same functional on a k-mesh, and lined up by the potential at its inner atoms. They are the bulk material's, and lack a thin layer's confinement, though a monolayer's are those of the lone sheet. A crystal's have r²SCAN's shift from spin–orbit coupling, which nothing else has, and a glass's lie in the tails of its bands. Against 10 measured activation energies of H₂'s reaction with dangling bonds and of the H's loss, with zero-point terms, HSE06 was 0.35 eV off on average (16% of their size). That missed our marks, but beat predicting no change between like cases. The others' mean misses were: HISS 0.36 eV (17%), r²SCAN 0.39 eV (18%). At the Si and Ge of a channel, its barriers counted from H₂ in the gas were on average 0.33 eV too low (21%), and its energies to free an H atom 0.48 eV too high (18%). Some of the measured barriers count from H₂ dissolved in the oxide, which could move that first error by 0.1 eV (6%) either way. Those are all in Si, SiGe, SiC or SiO₂, and no other material's, passivant's or step's energy was checked. r²SCAN's anharmonic X–H stretches were on average 2.6% from 12 measured ones, some of them on free surfaces. That failed our check, as it did no better between like cases than predicting no change. Against 10 measured levels of dangling bonds at Si and SiC under SiO₂, HSE06 was 0.58 eV off on average (28% of the gap). That failed our check, as it did no better between like cases than predicting no change. On Si its +1/0 levels were on average 0.31 eV too low (28%), and its 0/−1 levels 0.13 eV too high (12%). On SiC those of a C adatom over a second-layer C, which may not be the measured centre, were 2.01 eV too high (62%). Against 46 measured levels of main-group defects in bulk crystals, placed in the middle of such stacks' channels, HSE06 gave a value for 43, and was 0.13 eV off on average (7% of the gap). That missed our marks, but beat predicting no change between like cases. Against 24 measured levels of transition metals placed likewise, HSE06 was 0.18 eV off on average (13% of the gap). That passed our check. Against 9 measured levels in insulators, which are less surely assigned, HSE06 gave a value for 7, and was 0.54 eV off on average (8% of the insulator's calculated gap), mostly too low. That missed our marks, but beat predicting no change between like cases. Against 36 measured valence offsets at insulators, HSE06 was 0.73 eV off on average (36% of their size), mostly too low. That missed our marks, but beat predicting no change between like cases. HSE06's isotropic hyperfine couplings were a median of 22% from 9 measured ones. That missed our marks, but beat predicting no change between like cases. On SiO₂ on relaxed Si₀.₇₅Ge₀.₂₅(001): The alloy's order has two planes of pure Si and two of half Ge in turn, which a trend with depth will follow."}, {"for": ["50%: a dangling bond on Ge, backed by two Si and one Ge, with Si₀.₅Ge₀.₅"], "about": "Plane-wave PAW DFT, with waves that fade out about a cutoff of 510 eV and end at 561, the one k-point (¼, ¼, ¼) and 0.01 eV of Gaussian smearing. The meta-GGA r²SCAN and the screened hybrid HSE06 each relaxed all the atoms, at a fixed lattice. The learned potential PET-MAD proposed the forms. Each defect is in its lowest held charge, and a group such as OH is whole unless a note says otherwise. A layer's band edges are calculated apart, in the same functional on a k-mesh, and lined up by the potential at its inner atoms. They are the bulk material's, and lack a thin layer's confinement, though a monolayer's are those of the lone sheet. A crystal's have r²SCAN's shift from spin–orbit coupling, which nothing else has, and a glass's lie in the tails of its bands. Against 10 measured activation energies of H₂'s reaction with dangling bonds and of the H's loss, with zero-point terms, HSE06 was 0.35 eV off on average (16% of their size). That missed our marks, but beat predicting no change between like cases. The others' mean misses were: HISS 0.36 eV (17%), r²SCAN 0.39 eV (18%). At the Si and Ge of a channel, its barriers counted from H₂ in the gas were on average 0.33 eV too low (21%), and its energies to free an H atom 0.48 eV too high (18%). Some of the measured barriers count from H₂ dissolved in the oxide, which could move that first error by 0.1 eV (6%) either way. Those are all in Si, SiGe, SiC or SiO₂, and no other material's, passivant's or step's energy was checked. r²SCAN's anharmonic X–H stretches were on average 2.6% from 12 measured ones, some of them on free surfaces. That failed our check, as it did no better between like cases than predicting no change. Against 10 measured levels of dangling bonds at Si and SiC under SiO₂, HSE06 was 0.58 eV off on average (28% of the gap). That failed our check, as it did no better between like cases than predicting no change. On Si its +1/0 levels were on average 0.31 eV too low (28%), and its 0/−1 levels 0.13 eV too high (12%). On SiC those of a C adatom over a second-layer C, which may not be the measured centre, were 2.01 eV too high (62%). Against 46 measured levels of main-group defects in bulk crystals, placed in the middle of such stacks' channels, HSE06 gave a value for 43, and was 0.13 eV off on average (7% of the gap). That missed our marks, but beat predicting no change between like cases. Against 24 measured levels of transition metals placed likewise, HSE06 was 0.18 eV off on average (13% of the gap). That passed our check. Against 9 measured levels in insulators, which are less surely assigned, HSE06 gave a value for 7, and was 0.54 eV off on average (8% of the insulator's calculated gap), mostly too low. That missed our marks, but beat predicting no change between like cases. Against 36 measured valence offsets at insulators, HSE06 was 0.73 eV off on average (36% of their size), mostly too low. That missed our marks, but beat predicting no change between like cases. HSE06's isotropic hyperfine couplings were a median of 22% from 9 measured ones. That missed our marks, but beat predicting no change between like cases. For SiO₂ on relaxed Si₀.₅Ge₀.₅(001), the HSE06 barrier for electrons from Si₀.₅Ge₀.₅ into amorphous SiO₂, as a mean over its interfaces, is 0.82 eV (27%) under one laboratory's measurement. "}, {"for": ["75%: a dangling bond on Ge, backed by two Ge and one Si, with Si₀.₂₅Ge₀.₇₅"], "about": "Plane-wave PAW DFT, with waves that fade out about a cutoff of 510 eV and end at 561, the one k-point (¼, ¼, ¼) and 0.01 eV of Gaussian smearing. The meta-GGA r²SCAN and the screened hybrid HSE06 each relaxed all the atoms, at a fixed lattice. The learned potential PET-MAD proposed the forms. Each defect is in its lowest held charge, and a group such as OH is whole unless a note says otherwise. A layer's band edges are calculated apart, in the same functional on a k-mesh, and lined up by the potential at its inner atoms. They are the bulk material's, and lack a thin layer's confinement, though a monolayer's are those of the lone sheet. A crystal's have r²SCAN's shift from spin–orbit coupling, which nothing else has, and a glass's lie in the tails of its bands. Against 10 measured activation energies of H₂'s reaction with dangling bonds and of the H's loss, with zero-point terms, HSE06 was 0.35 eV off on average (16% of their size). That missed our marks, but beat predicting no change between like cases. The others' mean misses were: HISS 0.36 eV (17%), r²SCAN 0.39 eV (18%). At the Si and Ge of a channel, its barriers counted from H₂ in the gas were on average 0.33 eV too low (21%), and its energies to free an H atom 0.48 eV too high (18%). Some of the measured barriers count from H₂ dissolved in the oxide, which could move that first error by 0.1 eV (6%) either way. Those are all in Si, SiGe, SiC or SiO₂, and no other material's, passivant's or step's energy was checked. r²SCAN's anharmonic X–H stretches were on average 2.6% from 12 measured ones, some of them on free surfaces. That failed our check, as it did no better between like cases than predicting no change. Against 10 measured levels of dangling bonds at Si and SiC under SiO₂, HSE06 was 0.58 eV off on average (28% of the gap). That failed our check, as it did no better between like cases than predicting no change. On Si its +1/0 levels were on average 0.31 eV too low (28%), and its 0/−1 levels 0.13 eV too high (12%). On SiC those of a C adatom over a second-layer C, which may not be the measured centre, were 2.01 eV too high (62%). Against 46 measured levels of main-group defects in bulk crystals, placed in the middle of such stacks' channels, HSE06 gave a value for 43, and was 0.13 eV off on average (7% of the gap). That missed our marks, but beat predicting no change between like cases. Against 24 measured levels of transition metals placed likewise, HSE06 was 0.18 eV off on average (13% of the gap). That passed our check. Against 9 measured levels in insulators, which are less surely assigned, HSE06 gave a value for 7, and was 0.54 eV off on average (8% of the insulator's calculated gap), mostly too low. That missed our marks, but beat predicting no change between like cases. Against 36 measured valence offsets at insulators, HSE06 was 0.73 eV off on average (36% of their size), mostly too low. That missed our marks, but beat predicting no change between like cases. HSE06's isotropic hyperfine couplings were a median of 22% from 9 measured ones. That missed our marks, but beat predicting no change between like cases. For SiO₂ on relaxed Si₀.₂₅Ge₀.₇₅(001), the HSE06 barrier for electrons from Si₀.₂₅Ge₀.₇₅ into amorphous SiO₂, as a mean over its interfaces, is 0.81 eV (26%) under one laboratory's measurement. On SiO₂ on relaxed Si₀.₂₅Ge₀.₇₅(001): The alloy's order has two planes of pure Ge and two of half Ge in turn, which a trend with depth will follow."}], "members": [{"member": "25%: a dangling bond on Ge, backed by three Si, with Si₀.₇₅Ge₀.₂₅", "HSE06": 3.14, "HISS": 3.22, "r²SCAN": 3.17}, {"member": "50%: a dangling bond on Ge, backed by two Si and one Ge, with Si₀.₅Ge₀.₅", "HSE06": 3.17, "HISS": 3.25, "r²SCAN": 3.16}, {"member": "75%: a dangling bond on Ge, backed by two Ge and one Si, with Si₀.₂₅Ge₀.₇₅", "note": "At mid-gap HSE06 has the charge −1 when bare, and 0 with the passivant.", "HSE06": 3.1, "HISS": 3.26, "r²SCAN": 3.1}], "agreement": {"margin": 0.05, "all methods": {"on_each_member's_sign": {"agree": 3, "disagree": 0}, "on_each_pair's_order": {"agree": 0, "disagree": 0, "too_close_to_tell": 3}}, "HISS against HSE06": {"on_each_member's_sign": {"agree": 3, "disagree": 0}, "on_each_pair's_order": {"agree": 0, "disagree": 0, "too_close_to_tell": 3}, "mean_difference": 0.107, "mean_absolute_difference_as_percent_of_the_mean_size": 3.4, "mean_absolute_difference_in_changes_between_members_as_percent_of_their_mean_size": null}, "r²SCAN against HSE06": {"on_each_member's_sign": {"agree": 3, "disagree": 0}, "on_each_pair's_order": {"agree": 1, "disagree": 0, "too_close_to_tell": 2}, "mean_difference": 0.00667, "mean_absolute_difference_as_percent_of_the_mean_size": 0.4, "mean_absolute_difference_in_changes_between_members_as_percent_of_their_mean_size": null}}}, {"quantity": "the energy that passivation takes up, in eV, with atoms exchanged with their elements and the Fermi level at mid-gap in the material that each member names", "methods_and_checks": [{"for": ["25%: a dangling bond on Ge, backed by three Si, with Si₀.₇₅Ge₀.₂₅"], "about": "Plane-wave PAW DFT, with waves that fade out about a cutoff of 510 eV and end at 561, the one k-point (¼, ¼, ¼) and 0.01 eV of Gaussian smearing. The meta-GGA r²SCAN and the screened hybrid HSE06 each relaxed all the atoms, at a fixed lattice. The learned potential PET-MAD proposed the forms. Each defect is in its lowest held charge, and a group such as OH is whole unless a note says otherwise. A layer's band edges are calculated apart, in the same functional on a k-mesh, and lined up by the potential at its inner atoms. They are the bulk material's, and lack a thin layer's confinement, though a monolayer's are those of the lone sheet. A crystal's have r²SCAN's shift from spin–orbit coupling, which nothing else has, and a glass's lie in the tails of its bands. Against 10 measured activation energies of H₂'s reaction with dangling bonds and of the H's loss, with zero-point terms, HSE06 was 0.35 eV off on average (16% of their size). That missed our marks, but beat predicting no change between like cases. The others' mean misses were: HISS 0.36 eV (17%), r²SCAN 0.39 eV (18%). At the Si and Ge of a channel, its barriers counted from H₂ in the gas were on average 0.33 eV too low (21%), and its energies to free an H atom 0.48 eV too high (18%). Some of the measured barriers count from H₂ dissolved in the oxide, which could move that first error by 0.1 eV (6%) either way. Those are all in Si, SiGe, SiC or SiO₂, and no other material's, passivant's or step's energy was checked. r²SCAN's anharmonic X–H stretches were on average 2.6% from 12 measured ones, some of them on free surfaces. That failed our check, as it did no better between like cases than predicting no change. Against 10 measured levels of dangling bonds at Si and SiC under SiO₂, HSE06 was 0.58 eV off on average (28% of the gap). That failed our check, as it did no better between like cases than predicting no change. On Si its +1/0 levels were on average 0.31 eV too low (28%), and its 0/−1 levels 0.13 eV too high (12%). On SiC those of a C adatom over a second-layer C, which may not be the measured centre, were 2.01 eV too high (62%). Against 46 measured levels of main-group defects in bulk crystals, placed in the middle of such stacks' channels, HSE06 gave a value for 43, and was 0.13 eV off on average (7% of the gap). That missed our marks, but beat predicting no change between like cases. Against 24 measured levels of transition metals placed likewise, HSE06 was 0.18 eV off on average (13% of the gap). That passed our check. Against 9 measured levels in insulators, which are less surely assigned, HSE06 gave a value for 7, and was 0.54 eV off on average (8% of the insulator's calculated gap), mostly too low. That missed our marks, but beat predicting no change between like cases. Against 36 measured valence offsets at insulators, HSE06 was 0.73 eV off on average (36% of their size), mostly too low. That missed our marks, but beat predicting no change between like cases. HSE06's isotropic hyperfine couplings were a median of 22% from 9 measured ones. That missed our marks, but beat predicting no change between like cases. On SiO₂ on relaxed Si₀.₇₅Ge₀.₂₅(001): The alloy's order has two planes of pure Si and two of half Ge in turn, which a trend with depth will follow."}, {"for": ["50%: a dangling bond on Ge, backed by two Si and one Ge, with Si₀.₅Ge₀.₅"], "about": "Plane-wave PAW DFT, with waves that fade out about a cutoff of 510 eV and end at 561, the one k-point (¼, ¼, ¼) and 0.01 eV of Gaussian smearing. The meta-GGA r²SCAN and the screened hybrid HSE06 each relaxed all the atoms, at a fixed lattice. The learned potential PET-MAD proposed the forms. Each defect is in its lowest held charge, and a group such as OH is whole unless a note says otherwise. A layer's band edges are calculated apart, in the same functional on a k-mesh, and lined up by the potential at its inner atoms. They are the bulk material's, and lack a thin layer's confinement, though a monolayer's are those of the lone sheet. A crystal's have r²SCAN's shift from spin–orbit coupling, which nothing else has, and a glass's lie in the tails of its bands. Against 10 measured activation energies of H₂'s reaction with dangling bonds and of the H's loss, with zero-point terms, HSE06 was 0.35 eV off on average (16% of their size). That missed our marks, but beat predicting no change between like cases. The others' mean misses were: HISS 0.36 eV (17%), r²SCAN 0.39 eV (18%). At the Si and Ge of a channel, its barriers counted from H₂ in the gas were on average 0.33 eV too low (21%), and its energies to free an H atom 0.48 eV too high (18%). Some of the measured barriers count from H₂ dissolved in the oxide, which could move that first error by 0.1 eV (6%) either way. Those are all in Si, SiGe, SiC or SiO₂, and no other material's, passivant's or step's energy was checked. r²SCAN's anharmonic X–H stretches were on average 2.6% from 12 measured ones, some of them on free surfaces. That failed our check, as it did no better between like cases than predicting no change. Against 10 measured levels of dangling bonds at Si and SiC under SiO₂, HSE06 was 0.58 eV off on average (28% of the gap). That failed our check, as it did no better between like cases than predicting no change. On Si its +1/0 levels were on average 0.31 eV too low (28%), and its 0/−1 levels 0.13 eV too high (12%). On SiC those of a C adatom over a second-layer C, which may not be the measured centre, were 2.01 eV too high (62%). Against 46 measured levels of main-group defects in bulk crystals, placed in the middle of such stacks' channels, HSE06 gave a value for 43, and was 0.13 eV off on average (7% of the gap). That missed our marks, but beat predicting no change between like cases. Against 24 measured levels of transition metals placed likewise, HSE06 was 0.18 eV off on average (13% of the gap). That passed our check. Against 9 measured levels in insulators, which are less surely assigned, HSE06 gave a value for 7, and was 0.54 eV off on average (8% of the insulator's calculated gap), mostly too low. That missed our marks, but beat predicting no change between like cases. Against 36 measured valence offsets at insulators, HSE06 was 0.73 eV off on average (36% of their size), mostly too low. That missed our marks, but beat predicting no change between like cases. HSE06's isotropic hyperfine couplings were a median of 22% from 9 measured ones. That missed our marks, but beat predicting no change between like cases. For SiO₂ on relaxed Si₀.₅Ge₀.₅(001), the HSE06 barrier for electrons from Si₀.₅Ge₀.₅ into amorphous SiO₂, as a mean over its interfaces, is 0.82 eV (27%) under one laboratory's measurement. "}, {"for": ["75%: a dangling bond on Ge, backed by two Ge and one Si, with Si₀.₂₅Ge₀.₇₅"], "about": "Plane-wave PAW DFT, with waves that fade out about a cutoff of 510 eV and end at 561, the one k-point (¼, ¼, ¼) and 0.01 eV of Gaussian smearing. The meta-GGA r²SCAN and the screened hybrid HSE06 each relaxed all the atoms, at a fixed lattice. The learned potential PET-MAD proposed the forms. Each defect is in its lowest held charge, and a group such as OH is whole unless a note says otherwise. A layer's band edges are calculated apart, in the same functional on a k-mesh, and lined up by the potential at its inner atoms. They are the bulk material's, and lack a thin layer's confinement, though a monolayer's are those of the lone sheet. A crystal's have r²SCAN's shift from spin–orbit coupling, which nothing else has, and a glass's lie in the tails of its bands. Against 10 measured activation energies of H₂'s reaction with dangling bonds and of the H's loss, with zero-point terms, HSE06 was 0.35 eV off on average (16% of their size). That missed our marks, but beat predicting no change between like cases. The others' mean misses were: HISS 0.36 eV (17%), r²SCAN 0.39 eV (18%). At the Si and Ge of a channel, its barriers counted from H₂ in the gas were on average 0.33 eV too low (21%), and its energies to free an H atom 0.48 eV too high (18%). Some of the measured barriers count from H₂ dissolved in the oxide, which could move that first error by 0.1 eV (6%) either way. Those are all in Si, SiGe, SiC or SiO₂, and no other material's, passivant's or step's energy was checked. r²SCAN's anharmonic X–H stretches were on average 2.6% from 12 measured ones, some of them on free surfaces. That failed our check, as it did no better between like cases than predicting no change. Against 10 measured levels of dangling bonds at Si and SiC under SiO₂, HSE06 was 0.58 eV off on average (28% of the gap). That failed our check, as it did no better between like cases than predicting no change. On Si its +1/0 levels were on average 0.31 eV too low (28%), and its 0/−1 levels 0.13 eV too high (12%). On SiC those of a C adatom over a second-layer C, which may not be the measured centre, were 2.01 eV too high (62%). Against 46 measured levels of main-group defects in bulk crystals, placed in the middle of such stacks' channels, HSE06 gave a value for 43, and was 0.13 eV off on average (7% of the gap). That missed our marks, but beat predicting no change between like cases. Against 24 measured levels of transition metals placed likewise, HSE06 was 0.18 eV off on average (13% of the gap). That passed our check. Against 9 measured levels in insulators, which are less surely assigned, HSE06 gave a value for 7, and was 0.54 eV off on average (8% of the insulator's calculated gap), mostly too low. That missed our marks, but beat predicting no change between like cases. Against 36 measured valence offsets at insulators, HSE06 was 0.73 eV off on average (36% of their size), mostly too low. That missed our marks, but beat predicting no change between like cases. HSE06's isotropic hyperfine couplings were a median of 22% from 9 measured ones. That missed our marks, but beat predicting no change between like cases. For SiO₂ on relaxed Si₀.₂₅Ge₀.₇₅(001), the HSE06 barrier for electrons from Si₀.₂₅Ge₀.₇₅ into amorphous SiO₂, as a mean over its interfaces, is 0.81 eV (26%) under one laboratory's measurement. On SiO₂ on relaxed Si₀.₂₅Ge₀.₇₅(001): The alloy's order has two planes of pure Ge and two of half Ge in turn, which a trend with depth will follow."}], "members": [{"member": "25%: a dangling bond on Ge, backed by three Si, with Si₀.₇₅Ge₀.₂₅", "HSE06": -0.88, "HISS": -0.96, "r²SCAN": -0.83}, {"member": "50%: a dangling bond on Ge, backed by two Si and one Ge, with Si₀.₅Ge₀.₅", "HSE06": -0.9, "HISS": -0.98, "r²SCAN": -0.82}, {"member": "75%: a dangling bond on Ge, backed by two Ge and one Si, with Si₀.₂₅Ge₀.₇₅", "note": "At mid-gap HSE06 has the charge −1 when bare, and 0 with the passivant.", "HSE06": -0.83, "HISS": -1.0, "r²SCAN": -0.77}], "agreement": {"margin": 0.05, "all methods": {"on_each_member's_sign": {"agree": 3, "disagree": 0}, "on_each_pair's_order": {"agree": 0, "disagree": 0, "too_close_to_tell": 3}}, "HISS against HSE06": {"on_each_member's_sign": {"agree": 3, "disagree": 0}, "on_each_pair's_order": {"agree": 0, "disagree": 0, "too_close_to_tell": 3}, "mean_difference": -0.11, "mean_absolute_difference_as_percent_of_the_mean_size": 12.6, "mean_absolute_difference_in_changes_between_members_as_percent_of_their_mean_size": null}, "r²SCAN against HSE06": {"on_each_member's_sign": {"agree": 3, "disagree": 0}, "on_each_pair's_order": {"agree": 0, "disagree": 0, "too_close_to_tell": 3}, "mean_difference": 0.0633, "mean_absolute_difference_as_percent_of_the_mean_size": 7.3, "mean_absolute_difference_in_changes_between_members_as_percent_of_their_mean_size": null}}}]}